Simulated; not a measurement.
{"formula": "NiCo5O12", "space_group": "P-1", "property": "refractive index and optical absorption", "method": {"name": "r²SCAN+U+rVV10 by independent particles, moved to HSE06's gap, without excitons, local fields, phonons or spin–orbit coupling", "program": "dft", "known_error": "We have no test on magnets, and in our tests on 54 other crystals with direct gaps over 1.2 eV, it missed the refractive index measured below the gap by 3% on average."}, "notes": ["In a magnet one shift for all transitions is crude, and those within an ion's own shell, which colour many such crystals, are missing. Local fields would lower the index and the absorption most for light polarised perpendicular to its layers. In our tests on four layered semiconductors, that index less the one within the layers was 0.2 to 0.6 too high, so a large birefringence may be half the real one, and a small one many times too small or of the wrong sign.", "The onsets share the error of HSE06's gap. In our tests on 44 magnetic insulators of 3d metals, HSE06 missed the measured gap, mostly an edge of absorption, by 0.7 eV on average, and was usually too wide.", "The remaining notes are on the crystal's structure and ground state.", "The crystal's structure is within 0.1 Å of space group C2/m.", "In our tests on oxides, the gap in r²SCAN with a U missed measured ones by 0.5 eV on average, and was about as often too wide as too narrow.", "r²SCAN+U+rVV10 can choose the wrong magnetic order, or give one to a crystal that really has none.", "With a U, an order of the d orbitals can distort a crystal far more than it really does."], "caution": "Some of these results are doubtful; see the notes after them.", "values": {"refractive_index_at_long_wavelengths": 2.92, "electronic_permittivity": 8.5, "refractive_index_at_589_nm": 3.34, "refractive_index_at_589_nm_by_polarisation": {"perpendicular to the ab plane": 2.72, "at 60° from a": 3.61, "at 30° from b": 3.63}, "birefringence_at_long_wavelengths": 0.707, "birefringence_at_589_nm": 0.916, "abbe_number": null, "onset_of_direct_absorption_at_1_per_μm_eV": 2.44, "onset_above_band_gap_eV": 0.3, "onset_of_direct_absorption_at_10_per_μm_eV": 2.73, "direct_absorption_at_589_nm_per_μm": 0, "efficiency_of_an_ideal_solar_cell_0.5_μm_thick_by_direct_absorption_percent": 12.4}, "structure": {"cell": {"a": 4.837, "b": 4.837, "c": 8.832, "alpha": 79.57, "beta": 84.75, "gamma": 60.48}, "sites": [["Ni", "1a", 0, 0, 0], ["Co", "1g", 0, 0.5, 0.5], ["Co", "2i", 0.3335, 0.3335, 0], ["Co", "2i", 0.3333, 0.8334, 0.5], ["O", "2i", 0.0002, 0.8689, 0.3927], ["O", "2i", 0.0005, 0.7025, 0.8932], ["O", "2i", 0.3302, 0.6339, 0.1076], ["O", "2i", 0.3331, 0.0351, 0.8932], ["O", "2i", 0.333, 0.4645, 0.6074], ["O", "2i", 0.3336, 0.2022, 0.3926]], "relaxed_in": "r²SCAN+U+rVV10 (U = 2.4 eV on Ni and 2.3 eV on Co)", "starting_structure": "a calculated one from the Materials Project"}, "ground_state": {"method": "r²SCAN+U+rVV10", "program": "dft", "energy_above_hull_meV_per_atom": 193, "magnetic_order": "antiferromagnetic"}, "notes_on_the_results": {"notes": ["Every transition is moved up by 0.84 eV, which makes the least direct gap 2.25 eV, as in HSE06. The band gap in HSE06 is 2.13 eV, and without phonons nothing is absorbed between the two. The calculated cell, of 36 atoms, is nearly 6 copies of a smaller one, whose bands it folds together, so the least direct gap here may be an indirect gap of that smaller cell.", "The transition across r²SCAN+U+rVV10's least direct gap is forbidden or nearly so: its Kane energy 2|p|²/m is under 0.01 eV. The first transition at that point whose mean Kane energy is 1 eV or more lies 1.58 eV higher.", "Some polarisation reaches 1 per μm at 2.36 eV, and at 2.49 eV all of them do, a spread of 0.14 eV. The first polarisation lies at 29° from b and the last at 55° from b, 83° apart. In between, the strongest absorption falls back to 1.3 per μm, at 2.41 eV.", "Up to 9 eV, the mean ε₂, smoothed by 0.1 eV, has a peak of 14 at 4.2 eV.", "The mean index rises by 0.5649 from 656 to 486 nm, for an Abbe number of 4.2, which doesn't count, since the crystal absorbs at or near those wavelengths.", "Sunlight (AM1.5G) offers 11.8 mA/cm² above the band gap of 2.13 eV, of which a film 500 nm thick on a mirror, with no reflection at its front, absorbs 7.4 by direct transitions. With only the radiative loss of a perfect absorber with that gap, a film's efficiency would be 12.4%.", "If this gap lies between the filled and the empty d levels of Ni, HSE06 may overstate it, since in pyrite it sets such levels over 1 eV farther apart than GW does (Zhang and Jiang, 2021, Front. Chem. 9, 747972). The onsets would then be too high, and the index too low.", "The remaining notes are on the crystal's structure and ground state.", "The crystal's relaxation began in space group C2/m with 18 atoms in the primitive cell, and didn't keep that symmetry."]}, "run_times": {"this_property": ["HSE06 single point with band energies (36 atoms, 30 k-points, bands at 9 k-points, spin-polarised): 61 s on 32 vCPUs (AMD EPYC).", "r²SCAN+U+rVV10 single point with independent-particle optics (36 atoms, 128 k-points, 322 bands, k·p interpolation between the k-points, spin-polarised): 6.1 min on 16 vCPUs (AMD EPYC).", "r²SCAN+U+rVV10 single point with independent-particle optics (36 atoms, 128 k-points, 1 k-point for the optics, 104 empty bands, spin-polarised): 3.5 min on 16 vCPUs (AMD EPYC).", "Together these used 3.1 vCPU-hours."]}}